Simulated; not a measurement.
{"formula": "CaNiPdP2", "space_group": "I-4m2", "property": "relaxed structure and formation energy", "method": {"name": "r²SCAN", "program": "dft", "known_error": "On compounds other than oxides and halides in our tests, it missed measured formation enthalpies by 0.06 eV per atom and volumes by 1.6% on average. Its competing phases and elements may have used any of our builds. Put on one zero, their energies agreed within 0.13 meV per atom in nine of ten, but about one magnetic run in fifty ended in another state."}, "notes": ["A learned potential took the relaxation's first steps, and DFT finished it. No distortion of lower symmetry was looked for, except any that an order of spins or orbitals brings, so the crystal may be unstable against one.", "The hull is built from a list of measured and predicted phases of these elements, in the same method. Most of those were relaxed by a learned potential and then loosely by DFT, which in a few left the potential's cell as it was.", "In our tests the cohesive energies of 22 transition metals missed by 0.4 eV per atom on average, and a compound carries its elements' errors in proportion.", "The states at the Fermi level are averaged over about 0.1 eV.", "Our list of phases has no other structure of this formula, so none was compared."], "values": {"formation_energy_eV_per_atom": -0.876, "energy_above_hull_meV_per_atom": 49, "cohesive_energy_eV_per_atom": 4.4, "band_gap_eV": 0.0, "states_at_fermi_level_per_eV_per_atom": 0.41, "unenhanced_sommerfeld_coefficient_mJ_per_K2_per_mol_of_atoms": 0.97, "density_g_per_cm3": 5.75, "volume_Å3_per_atom": 15.44, "magnetic_order": "none", "dimensions_of_bonding": 3, "is_polar": false, "nearest_neighbours_Å": {"P–P": 2.23, "Ni–P": 2.38, "Pd–P": 2.38, "Ca–P": 3.06}, "neighbours": {"Ca": "8 P at 3.06 Å [2 more P at 3.65 Å]", "Ni": "4 P at 2.38 Å and 4 Pd at 2.85 Å [NiP₄ tetrahedron, angles 107 to 116°]", "Pd": "4 P at 2.38 Å and 4 Ni at 2.85 Å [PdP₄ tetrahedron, angles 107 to 116°]", "P": "1 P at 2.23 Å, 2 Ni at 2.38 Å, 2 Pd at 2.38 Å and 4 Ca at 3.06 Å"}, "shortest_distances_of_other_pairs_Å": {"Ca–Ni": 3.12, "Ca–Pd": 3.12}, "lowest_mixture_of_other_formulas": [{"formula": "CaNi2P2", "space_group": "I4/mmm", "share_of_atoms": 0.5, "formation_energy_eV_per_atom": -0.927, "structure_is_from": "the Materials Project"}, {"formula": "Ca2Pd4P3", "space_group": "I-4m2", "share_of_atoms": 0.225, "formation_energy_eV_per_atom": -0.978, "structure_is_by_analogy": true}, {"formula": "Ca2Pd3P3", "space_group": "Immm", "share_of_atoms": 0.2, "formation_energy_eV_per_atom": -1.02, "structure_is_by_analogy": true}, {"formula": "PdP2", "space_group": "C2/c", "share_of_atoms": 0.075, "formation_energy_eV_per_atom": -0.497, "structure_is_from": "the Materials Project"}], "energy_above_that_mixture_meV_per_atom": 49}, "structure": {"cell": {"a": 4.025, "c": 9.533}, "sites": [["Ca", "2a", 0, 0, 0], ["Ni", "2c", 0, 0.5, 0.25], ["Pd", "2d", 0, 0.5, 0.75], ["P", "4e", 0, 0, 0.3831]], "relaxed_in": "r²SCAN", "before_relaxation": {"source": "a calculated one from the Open Quantum Materials Database", "space_group": "I-4m2", "cell": {"a": 4.05, "c": 9.56}, "sites": [["Ca", "2a", 0, 0, 0], ["Ni", "2c", 0, 0.5, 0.25], ["Pd", "2d", 0, 0.5, 0.75], ["P", "4e", 0, 0, 0.3833]]}}, "notes_on_the_results": {"notes": ["Through its 8 P, Ca shares faces with 4 Ca, edges with 4 Ca, 4 Ni and 4 Pd, and corners with 8 Ni and 8 Pd. Through its 4 P, Ni shares edges with 4 Ca and 4 Pd, and corners with 8 Ca and 4 Ni (Ni–P–Ni 116°). Through its 4 P, Pd shares edges with 4 Ca and 4 Ni, and corners with 8 Ca and 4 Pd (Pd–P–Pd 116°).", "The formation energy is relative to fcc Ca, ferromagnetic fcc Ni, fcc Pd (ferromagnetic in r²SCAN, unlike the real metal; the moments lower that metal by about 10 meV per Pd atom) and black P (measured enthalpies usually start from red P or else from white P, which lies higher).", "No lower state came from starting with parallel or opposed spins."]}, "run_times": {"relaxation_and_ground_state": ["The learned potential PET-OMat, first guess at the structure, which DFT may not use (5 atoms): 10 s on 4 vCPUs (AMD EPYC).", "r²SCAN single point, 11 runs: from 4 s (5 atoms, 400 k-points, light settings) to 18 s (10 atoms, 216 k-points, spin-polarised, light settings) on 4 vCPUs (AMD EPYC), summing to 93 s.", "r²SCAN single point (10 atoms, 256 k-points, spin-polarised, light settings): 14 s on 16 vCPUs (AMD EPYC).", "r²SCAN relaxation (5 atoms, 512 k-points, 5 steps): 10 s on 4 vCPUs (AMD EPYC).", "r²SCAN single point with band energies (5 atoms, 576 k-points, bands at 284 k-points): 13 s on 4 vCPUs (AMD EPYC).", "Together these used 12 vCPU-minutes."]}}